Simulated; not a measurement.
{"formula": "LaMgCo", "space_group": "P-62m", "property": "altermagnetism and spin splitting", "method": {"name": "r²SCAN", "program": "dft", "known_error": "Its classing of a given order agreed with a second analysis for all 137 antiferromagnets in our tests, so it is as sure as the calculated order and structure."}, "notes": ["The remaining notes are on the crystal's structure and ground state.", "r²SCAN puts the magnetic metals Cr, Fe and Co too low in energy beside many of their compounds, so one that has been made can seem unstable, most of all where that element is among its competing phases.", "r²SCAN can give a metal moments that are too large, or that the real one lacks, and can choose the wrong order."], "caution": "The crystal's structure or ground state is in some doubt; see the notes after the results.", "structure": {"cell": {"a": 7.745, "c": 4.04}, "sites": [["La", "3f", 0.4189, 0, 0], ["Mg", "3g", 0.7664, 0, 0.5], ["Co", "1a", 0, 0, 0], ["Co", "2d", "1/3", "2/3", 0.5]], "relaxed_in": "r²SCAN", "starting_structure": "a calculated one from the Alexandria database"}, "values": {"is_altermagnet": false, "largest_spin_moment_within_a_sphere_μB": 1.65}, "ground_state": {"method": "r²SCAN", "program": "dft", "energy_above_hull_meV_per_atom": 164, "magnetic_order": "antiferromagnetic"}, "notes_on_the_results": {"notes": ["In the calculated order, spins are parallel out to 4.04 Å, and opposed in 2/3 of the Co2–Co2 pairs at 4.47 Å and in 2/3 of the Co1–Co2 pairs at 4.91 Å. An element's sites are numbered as they come in the structure. The real crystal's pattern can be another.", "It isn't an altermagnet, since a translation takes one spin's atoms to the other's, which makes the two spins' bands the same at every k-point. None of the orders that were searched is one.", "The remaining notes are on the crystal's structure and ground state.", "Another structure of this formula, one from Alexandria in space group Cmcm, lies 87 meV per atom below the crystal.", "In its magnetic order, a distortion strains the crystal by up to 1.9% and shifts atoms by up to 0.05 Å, which is averaged out in the structure that is given."]}}